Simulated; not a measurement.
{"material": "amorphous SiO₂/largely crystalline HfO₂ with an oxide layer of 75% Ga and 25% Ba", "family": "dipole layers between amorphous silica and largely crystalline hafnia", "design": {"dopant": "Ga", "codopant": "Ba", "share": 25}, "added_cations_1e14_per_cm2": {"Ba": 1.81, "Ga": 5.44}, "method": "Learned potentials made this structure. NEP89 quenched the two films, and PET-MAD relaxed them, and then, with every mass set to 25 u, melted the middle of the stack at 5000 K, held it at 3200 K for 4.5 ps, cooled it to 1400 K in 9 ps and then to 100 K, and relaxed it. r²SCAN at 500 eV (PAW, Γ point, dipole correction) then relaxed it for up to 12 steps, towards 0.12 eV/Å. Atoms tagged 0 stayed where the potentials put them, and those tagged 2 moved as one body. The undoped stacks' and crystalline oxides' values were calculated beforehand in the DFT code, with the same PAW files. A threshold shift is the vacuum step of a blank, which is the same stack with a layer of HfO₂, less this stack's.", "check_against_measurements": "This method missed its check: for six elements, differences between mean shifts were 0.32 V off, where 0.25 was allowed and predicting no change gives 0.44. That supports a large change's direction, and not its size. The other quantities are unchecked. No measured shift was compared for Ba. No measured shift was compared for Ga.", "limits": "There is no silicon channel, gate metal or fixed charge, and the layer was put at the interface by hand. The potentials have no explicit long-range electrostatics. PET-MAD's energies favour large dipoles more than r²SCAN's do, so it probably exaggerates differences between layers. The slab's free faces can set its gap. The melt's height is fixed by an assumed volume for each oxide, which the added thickness mostly repeats.", "note": "This is one small glass. Its step scatters from glass to glass by 0.6 to 1.2 V, depending on the layer, so only the mean of many is a prediction. A state's shares are as the DFT code divides it among the atoms, and another division would give other shares.", "zero_of_the_shifts": "The blank only adds HfO₂ to HfO₂, which should shift nothing, yet its vacuum step lies 0.26 ± 0.05 V from that of the stack with no layer, for an unknown cause. So the zero of these shifts is unsure by about that much, and those from the blank were mostly more negative than the measured ones.", "threshold_shift_of_all_cells_V": {"mean": -0.39, "standard_error": 0.079, "cells": 128, "mean_from_the_stack_with_no_layer": -0.126}, "r2SCAN": {"vacuum_step_hafnia_less_silica_eV": 0.045, "slab_gap_eV": 4.001, "highest_filled_state_shares": {"Si": 0.0, "O": 0.95, "Hf": 0.05, "Ba": 0.0, "Ga": 0.0}, "lowest_empty_state_shares": {"Si": 0.07, "O": 0.59, "Hf": 0.1, "Ba": 0.03, "Ga": 0.22}, "threshold_shift_V": -0.442, "largest_force_left_eV_per_angstrom": 0.11, "dopants": {"Ba": {"effective_coordination_number": 5.9, "oxygen_bond_angstrom": 2.809, "share_of_its_oxygens_on_Si": 0.5, "share_of_its_oxygens_on_Hf": 0.62}, "Ga": {"effective_coordination_number": 4.05, "oxygen_bond_angstrom": 1.885, "share_of_its_oxygens_on_Si": 0.5, "share_of_its_oxygens_on_Hf": 0.55}}, "Si_O_Si_bridges": 42, "oxygens_on_one_Si": 12, "O_O_bonds": 0}, "structure_from_the_learned_potentials": {"cell_angstrom": [10.5, 10.5, 30.0], "elements": "Si O O Si Si Si Si O O Si Si O Si O O O O O O Si O O Si O O O O Si O Si O Si O O O O O O Si O O O Si O Si O Si Si O Si O Si Si O O Si O O O O O O O Si O Si O O O O O O O O O O Hf O O O O O O Hf Hf O Hf Hf Hf Hf O Hf O O Hf Hf Hf O O O O O O Hf Hf O O O O O O O Hf O O Hf O O O O O Hf O Hf O O O O O O O Hf O Hf O Hf Hf O O O Hf O Hf Hf O Ba Ga O O Ga O O Ga O O O O Ga Ba Ga Ga O O", "tags": "1110011111001010100011011001101010001010101110000111001010011011011101011112112112111111121112112111212211211121221112212111221212211211211122111111111111111111111", "positions_angstrom": [[2.791, 9.939, 13.339], [5.3, 7.95, 13.386], [6.371, 0.877, 11.657], [3.596, 3.694, 6.681], [5.059, 10.08, 8.501], [8.071, 5.869, 13.272], [3.854, 3.919, 12.318], [9.601, 9.58, 12.236], [0.028, 3.88, 11.452], [2.182, 7.543, 11.395], [6.963, 6.134, 8.269], [6.933, 4.547, 8.559], [10.151, 9.145, 10.749], [4.485, 0.013, 5.291], [4.133, 6.211, 15.016], [4.47, 0.942, 7.805], [2.442, 3.613, 13.079], [0.477, 1.61, 7.948], [4.698, 9.013, 7.353], [1.615, 8.083, 7.14], [4.624, 5.256, 12.753], [10.257, 5.745, 9.414], [4.222, 6.594, 6.634], [8.818, 1.825, 12.506], [9.169, 6.846, 13.852], [10.227, 4.294, 7.29], [6.672, 10.283, 8.668], [4.815, 1.206, 11.677], [4.193, 1.437, 17.819], [5.058, 1.201, 6.288], [8.092, 3.672, 10.742], [3.952, 9.093, 5.89], [10.048, 10.46, 9.799], [4.401, 7.62, 5.353], [2.312, 8.982, 5.931], [0.42, 6.954, 7.068], [2.227, 8.517, 12.798], [8.428, 6.353, 7.566], [4.225, 3.052, 9.67], [5.656, 6.439, 7.376], [1.114, 8.477, 10.598], [4.059, 3.789, 8.229], [1.974, 2.248, 13.891], [3.653, 4.134, 10.737], [7.252, 3.278, 9.452], [4.502, 2.638, 5.837], [7.608, 0.792, 7.769], [0.862, 3.185, 7.765], [8.03, 2.126, 8.64], [7.653, 7.575, 10.769], [4.203, 10.292, 12.471], [0.754, 4.845, 10.337], [9.959, 5.845, 7.807], [2.048, 3.235, 6.665], [9.088, 8.038, 10.23], [10.395, 0.1, 8.202], [6.752, 7.083, 9.539], [1.39, 3.783, 9.192], [3.802, 5.15, 6.033], [4.516, 9.706, 9.93], [3.088, 9.767, 14.962], [8.996, 0.065, 7.34], [4.738, 2.561, 12.666], [5.176, 6.349, 13.807], [0.916, 9.347, 7.941], [9.076, 3.318, 11.964], [5.8, 2.79, 9.891], [3.729, 7.423, 11.049], [6.688, 1.162, 6.453], [1.576, 5.986, 11.256], [2.917, 7.122, 7.549], [7.675, 6.309, 11.773], [1.309, 3.215, 17.232], [4.156, 2.821, 20.24], [3.523, 7.998, 21.233], [6.756, 0.277, 24.709], [8.14, 1.548, 18.417], [0.768, 7.791, 15.007], [8.686, 6.053, 23.069], [9.784, 5.363, 19.891], [0.506, 2.588, 14.473], [9.95, 4.013, 22.328], [0.878, 7.752, 20.022], [9.522, 8.812, 14.499], [0.343, 1.675, 16.322], [7.039, 10.124, 18.31], [1.614, 8.926, 16.3], [5.918, 6.275, 19.83], [0.214, 2.425, 21.352], [5.284, 5.853, 23.579], [6.519, 8.344, 20.753], [5.581, 2.382, 21.726], [6.873, 8.831, 11.426], [3.597, 9.444, 23.537], [2.844, 7.528, 19.482], [10.328, 5.944, 21.765], [7.623, 7.631, 22.363], [4.086, 0.21, 20.618], [5.158, 5.067, 17.64], [9.686, 0.499, 17.644], [6.668, 4.854, 24.553], [6.451, 4.336, 19.821], [0.388, 7.554, 22.833], [5.516, 9.896, 23.519], [10.446, 3.942, 18.462], [2.618, 9.402, 18.749], [7.43, 2.72, 22.619], [6.243, 6.108, 21.815], [6.494, 1.655, 19.838], [3.832, 5.654, 19.988], [2.008, 2.516, 22.454], [9.086, 7.526, 20.95], [2.76, 0.588, 22.281], [6.082, 7.924, 23.689], [5.827, 8.24, 16.174], [9.644, 7.048, 18.816], [6.728, 2.487, 17.313], [6.402, 0.309, 21.902], [4.642, 4.14, 22.556], [9.484, 9.979, 20.072], [3.53, 6.585, 24.081], [2.958, 4.221, 21.244], [0.184, 8.484, 17.679], [0.498, 10.062, 18.868], [8.565, 9.31, 22.98], [9.909, 0.845, 22.424], [1.538, 0.864, 20.267], [8.921, 2.44, 24.658], [10.265, 5.699, 17.461], [1.857, 5.679, 22.046], [4.477, 1.331, 23.105], [5.386, 3.249, 18.558], [2.981, 2.132, 15.149], [8.198, 0.969, 23.54], [0.245, 10.275, 15.242], [10.165, 9.252, 21.826], [8.322, 4.096, 23.754], [1.334, 3.687, 20.082], [2.665, 7.218, 17.188], [6.69, 5.798, 14.178], [2.48, 7.712, 22.837], [1.475, 9.643, 22.585], [5.946, 10.072, 20.038], [4.567, 6.776, 16.882], [1.738, 0.466, 17.226], [7.045, 2.473, 14.726], [6.034, 9.3, 14.635], [9.442, 2.494, 19.699], [3.788, 1.637, 10.451], [7.939, 0.113, 12.235], [7.664, 9.918, 13.956], [4.88, 7.747, 18.717], [3.888, 0.85, 16.049], [1.987, 0.832, 13.053], [5.477, 0.458, 15.229], [8.609, 4.307, 13.23], [7.59, 7.094, 18.515], [7.262, 8.549, 17.369], [1.012, 5.311, 15.176], [3.066, 0.726, 19.083], [4.988, 8.704, 11.394], [9.261, 2.847, 17.073], [8.51, 8.538, 16.09]]}, "structure_after_r2SCAN": {"cell_angstrom": [10.5, 10.5, 30.0], "elements": "Si O O Si Si Si Si O O Si Si O Si O O O O O O Si O O Si O O O O Si O Si O Si O O O O O O Si O O O Si O Si O Si Si O Si O Si Si O O Si O O O O O O O Si O Si O O O O O O O O O O Hf O O O O O O Hf Hf O Hf Hf Hf Hf O Hf O O Hf Hf Hf O O O O O O Hf Hf O O O O O O O Hf O O Hf O O O O O Hf O Hf O O O O O O O Hf O Hf O Hf Hf O O O Hf O Hf Hf O Ba Ga O O Ga O O Ga O O O O Ga Ba Ga Ga O O", "tags": "1110011111001010100011011001101010001010101110000111001010011011011101011112112112111111121112112111212211211121221112212111221212211211211122111111111111111111111", "positions_angstrom": [[2.745, 9.954, 13.362], [5.267, 7.962, 13.398], [6.331, 0.878, 11.681], [3.596, 3.694, 6.681], [5.059, 10.08, 8.501], [8.028, 5.882, 13.289], [3.832, 3.934, 12.328], [9.552, 9.6, 12.238], [0.005, 3.874, 11.449], [2.141, 7.557, 11.414], [6.963, 6.134, 8.269], [6.933, 4.547, 8.559], [10.107, 9.157, 10.757], [4.485, 0.013, 5.291], [4.074, 6.234, 15.012], [4.47, 0.942, 7.805], [2.418, 3.629, 13.085], [0.477, 1.61, 7.948], [4.698, 9.013, 7.353], [1.615, 8.083, 7.14], [4.602, 5.27, 12.758], [10.249, 5.744, 9.414], [4.222, 6.594, 6.634], [8.782, 1.838, 12.522], [9.114, 6.866, 13.876], [10.227, 4.294, 7.29], [6.672, 10.283, 8.668], [4.779, 1.215, 11.694], [4.126, 1.413, 17.857], [5.058, 1.201, 6.288], [8.074, 3.677, 10.748], [3.952, 9.093, 5.89], [10.036, 10.462, 9.792], [4.401, 7.62, 5.353], [2.312, 8.982, 5.931], [0.42, 6.954, 7.068], [2.18, 8.536, 12.81], [8.428, 6.353, 7.566], [4.225, 3.061, 9.677], [5.656, 6.439, 7.376], [1.064, 8.476, 10.616], [4.059, 3.789, 8.229], [1.948, 2.274, 13.914], [3.658, 4.148, 10.74], [7.247, 3.278, 9.454], [4.502, 2.638, 5.837], [7.608, 0.792, 7.769], [0.862, 3.185, 7.765], [8.03, 2.126, 8.64], [7.613, 7.583, 10.778], [4.153, 10.304, 12.482], [0.74, 4.842, 10.343], [9.959, 5.845, 7.807], [2.048, 3.235, 6.665], [9.045, 8.052, 10.237], [10.395, 0.1, 8.202], [6.738, 7.072, 9.539], [1.39, 3.783, 9.192], [3.802, 5.15, 6.033], [4.501, 9.71, 9.925], [3.024, 9.77, 14.983], [8.996, 0.065, 7.34], [4.709, 2.572, 12.675], [5.136, 6.365, 13.822], [0.916, 9.347, 7.941], [9.05, 3.33, 11.979], [5.796, 2.776, 9.879], [3.688, 7.447, 11.062], [6.688, 1.162, 6.453], [1.549, 5.991, 11.262], [2.917, 7.122, 7.549], [7.64, 6.325, 11.788], [1.236, 3.213, 17.28], [4.082, 2.81, 20.276], [3.43, 7.958, 21.254], [6.671, 0.249, 24.745], [8.046, 1.552, 18.451], [0.705, 7.818, 15.027], [8.601, 6.025, 23.105], [9.711, 5.358, 19.923], [0.484, 2.618, 14.504], [9.865, 3.985, 22.363], [0.801, 7.725, 20.062], [9.454, 8.826, 14.528], [0.27, 1.689, 16.348], [6.972, 10.114, 18.347], [1.544, 8.928, 16.336], [5.819, 6.284, 19.877], [0.126, 2.404, 21.394], [5.198, 5.825, 23.614], [6.424, 8.329, 20.791], [5.497, 2.363, 21.765], [6.827, 8.835, 11.429], [3.511, 9.417, 23.573], [2.747, 7.497, 19.503], [10.24, 5.914, 21.807], [7.537, 7.603, 22.398], [4.017, 0.191, 20.648], [4.989, 5.01, 17.591], [9.622, 0.521, 17.691], [6.583, 4.827, 24.588], [6.365, 4.362, 19.8], [0.303, 7.526, 22.869], [5.431, 9.868, 23.554], [10.361, 3.937, 18.507], [2.528, 9.387, 18.775], [7.345, 2.692, 22.655], [6.154, 6.083, 21.847], [6.431, 1.652, 19.882], [3.746, 5.632, 20.015], [1.923, 2.488, 22.489], [8.994, 7.499, 20.987], [2.675, 0.56, 22.317], [5.996, 7.896, 23.725], [5.756, 8.227, 16.193], [9.566, 7.05, 18.853], [6.647, 2.496, 17.347], [6.316, 0.281, 21.937], [4.557, 4.112, 22.591], [9.414, 9.936, 20.107], [3.444, 6.557, 24.116], [2.873, 4.195, 21.289], [0.112, 8.483, 17.716], [0.411, 10.075, 18.9], [8.479, 9.283, 23.016], [9.823, 0.817, 22.46], [1.467, 0.854, 20.298], [8.836, 2.412, 24.694], [10.2, 5.698, 17.507], [1.772, 5.651, 22.082], [4.391, 1.303, 23.141], [5.287, 3.254, 18.575], [2.958, 2.155, 15.169], [8.113, 0.941, 23.575], [0.152, 10.298, 15.274], [10.082, 9.226, 21.874], [8.237, 4.068, 23.79], [1.246, 3.668, 20.125], [2.579, 7.203, 17.194], [6.647, 5.804, 14.194], [2.394, 7.684, 22.872], [1.39, 9.615, 22.621], [5.874, 10.059, 20.073], [4.48, 6.763, 16.896], [1.677, 0.469, 17.238], [6.965, 2.513, 14.768], [5.982, 9.307, 14.667], [9.35, 2.485, 19.74], [3.77, 1.651, 10.455], [7.9, 0.137, 12.262], [7.605, 9.93, 13.971], [4.782, 7.73, 18.727], [3.821, 0.848, 16.082], [1.949, 0.853, 13.084], [5.416, 0.455, 15.262], [8.575, 4.325, 13.233], [7.507, 7.088, 18.533], [7.184, 8.541, 17.391], [1.002, 5.323, 15.271], [2.995, 0.703, 19.116], [4.946, 8.724, 11.409], [9.183, 2.85, 17.089], [8.441, 8.559, 16.119]]}, "run_times": ["melt and quench of 2 cells with the learned potential PET-MAD, 64 runs (163 atoms): 2,168 to 7,586 s each on 4 vCPUs (AMD EPYC, Intel Xeon).", "r²SCAN relaxation, 128 runs (163 atoms): 116 to 710 s each on 16 vCPUs (AMD EPYC, Intel Xeon).", "HSE06 single point, 4 runs (163 atoms): 454 to 679 s each on 16 vCPUs (AMD EPYC)."]}